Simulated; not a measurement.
{"material": "ZrRu₂ on 4H-SiC(0001)", "family": "contacts to silicon carbide", "design": {"semiconductor": "4H-SiC", "face": "(0001)", "contact": "ZrRu2"}, "name": "ZrRu₂ on 4H-SiC(0001)", "semiconductor": "4H-SiC", "semiconductor_face": "(0001)", "contact": "ZrRu2", "contact_structure": "relaxed from COD 1539261", "contact_space_group": "P6_3/mmc", "spin": "none, so any magnetic order is left out", "terminating_element": null, "segregated_element": null, "method": "Periodic cells of alternating semiconductor and contact, each with two interfaces and its own orientation of the contact, which takes the strain. The learned potential PET-MAD chose each cell's endings and arrangement. Our DFT code then relaxed all but the semiconductor's middle in r²SCAN (PAW, 480 eV). A barrier joins r²SCAN's Fermi level to the bulk's HSE06 band edges through the electrostatic potential in that middle, with spin–orbit coupling in the valence edge. It is the named face's, and the interface energy is the mean of that face's and the opposite one's. The interface energy is against the bulk semiconductor and the strained contact, whose strain energy is the learned potential's, at the chemical potentials given, which are in the middle of any range that is left free, and against the pure element for any added atoms. That with no reservoir has each cell at the potentials that favour it least, of those that the two crystals allow. A relaxation has settled once its forces are under 0.12 eV/Å and the next step promises under 0.03 eV, or once they are under 0.35 eV/Å and two steps have gained under 0.03 eV.", "check_against_measurements": {"summary": "This method failed its comparison with measurements on such contacts. Against 8 published barriers of cleanly laid or reacted contacts on bare 6H-SiC, it was 0.39 eV off (root mean square), and 0.18 eV too high on average. Seven more, on oxygen-covered 3C-SiC, were 0.71 eV too low. Over all 15, the difference between two contacts was 0.51 eV off, which is worse than the 0.41 eV of predicting none, and had the right sign in only 12 of 23 pairs that differ by 0.2 eV or more. Most compounds, and interface energies, are unchecked. The calculated gaps are 0.11 to 0.14 eV under the measured ones in Hara's thesis (Kyoto University). So these values are this method's, and aren't known to be a real contact's.", "properties": {}}, "notes": ["with one cell, the barrier is that of the arrangement found, and another search could give a different one", "on this polar face the barrier is rough, as the potential's slope in the semiconductor's middle is followed in a straight line to the face", "every interface is clean and at 0 K; the search lets the outer 3 to 4 Å of each crystal mix, which for a reactive metal can take up most or all of the contact, as that may be only 11 Å thick", "the search is short and can miss the lowest arrangement, and the barriers have no image lowering or band bending", "the k-mesh is shifted to leave out the zone's centre, so states at a band's very edge aren't sampled; a negative barrier means that the Fermi level lies in the band, and its size is rough", "VASP supplied the band edges' small steps from the k-mesh to the true extrema, and the spin–orbit shift", "the search could add or remove outer atoms, so the element that meets the contact needn't be the one that usually ends this face"], "electron_barrier_eV": 1.09, "hole_barrier_eV": 2.05, "hse06_band_gap_eV": 3.14, "interface_energy_J_per_m2": 0.58, "interface_energy_with_no_reservoir_J_per_m2": 1.01, "values_are": "means over the cells", "cells_without_a_result": 0, "barrier_standard_error_eV": 0.27, "barrier_standard_error_is": "from the 0.27 eV by which such a contact's cells usually scatter", "chemical_potentials_against_the_elements_eV": {"Si": -0.36, "C": -0.36, "Zr": -0.61, "Ru": -0.3}, "cells": [{"contact_face": "(0001)", "contact_strains_percent": [3.6, 3.6], "area_angstrom2": 24.6, "formula": "C27Ru12Si29Zr7", "electron_barrier_eV": 1.09, "hole_barrier_eV": 2.05, "interface_energy_J_per_m2": 0.58, "rough_electron_barrier_at_the_opposite_face_eV": 1.37, "k_mesh": [6, 6, 1], "largest_force_eV_per_angstrom": 0.14, "relaxation_settled": true, "thickest_mixed_layer_angstrom": 0.0, "contact_atoms": 19, "contact_atoms_over_3.6_angstrom_from_the_semiconductors": 12, "structure_from_the_learned_potential": {"lattice_angstrom": [[0.0, 5.327, 0.0], [-4.614, -2.664, 0.0], [1.538, 2.677, 36.865]], "species": ["Ru", "Ru", "Ru", "Zr", "Si", "Si", "C", "C", "C", "Si", "Si", "Si", "C", "C", "C", "Si", "Si", "Si", "C", "C", "C", "Si", "Si", "Si", "C", "C", "C", "Si", "Si", "Si", "C", "C", "C", "Si", "Si", "Si", "C", "C", "C", "Si", "Si", "Si", "C", "C", "C", "Si", "Si", "Si", "C", "C", "C", "Si", "Si", "Si", "C", "C", "C", "Si", "Si", "Si", "Ru", "Zr", "Zr", "Ru", "Ru", "Ru", "Zr", "Ru", "Zr", "Ru", "Ru", "Ru", "Zr", "Ru", "Zr"], "cartesian_positions_angstrom": [[-2.481, 3.896, -14.045], [-2.136, 1.229, -14.046], [-4.612, 0.207, -14.008], [-4.616, 2.666, -12.698], [-3.064, 0.001, -12.264], [-1.549, 2.662, -12.25], [-3.076, -0.003, -10.39], [-4.615, 2.661, -10.395], [-1.541, 2.661, -10.377], [-3.102, 1.787, -9.767], [-4.616, -0.918, -9.768], [-1.515, 4.451, -9.767], [-3.076, 1.771, -7.877], [-1.541, 4.437, -7.877], [-4.613, -0.888, -7.878], [-3.076, 3.549, -7.242], [-4.615, 0.886, -7.242], [-1.538, 0.886, -7.242], [-1.537, 0.887, -5.35], [-3.076, -1.777, -5.35], [-4.613, 0.887, -5.35], [-4.613, -0.889, -4.724], [-1.538, 4.439, -4.724], [-3.075, 1.775, -4.724], [-4.614, -0.888, -2.836], [-1.538, 4.44, -2.836], [-3.076, 1.776, -2.836], [-3.076, 0.0, -2.205], [0.0, 0.0, -2.205], [-1.538, 2.664, -2.205], [-3.076, 0.0, -0.312], [0.0, 0.0, -0.312], [-1.538, 2.664, -0.312], [-4.614, -0.888, 0.312], [-1.538, 4.44, 0.312], [-3.076, 1.776, 0.312], [-4.614, -0.888, 2.199], [-1.538, 4.44, 2.199], [-3.076, 1.776, 2.199], [-1.538, 0.888, 2.83], [-3.076, -1.776, 2.83], [-4.614, 0.888, 2.83], [-1.539, 0.889, 4.732], [-3.074, -1.773, 4.732], [-4.613, 0.888, 4.732], [-4.615, -0.89, 5.345], [-1.534, 4.441, 5.346], [-3.078, 1.78, 5.346], [-1.53, 4.441, 7.249], [-3.078, 1.783, 7.249], [-4.615, -0.891, 7.248], [-1.537, 2.665, 7.852], [-3.074, 0.002, 7.839], [-4.613, 2.666, 7.892], [-3.075, 0.002, 9.732], [-1.539, 2.665, 9.761], [-4.614, 2.665, 9.832], [-1.597, -0.907, 10.399], [-4.601, -0.823, 10.4], [-3.028, 1.734, 10.401], [-1.538, 2.666, 12.216], [-4.614, 2.667, 12.394], [-3.074, 0.004, 12.96], [-0.729, 3.94, 14.51], [-3.052, 2.732, 14.513], [-0.844, 1.321, 14.513], [-3.085, 0.002, 16.014], [-1.542, 2.669, 16.622], [-0.007, 5.33, 17.1], [-2.342, -1.278, 18.642], [-4.562, 0.007, 18.651], [-2.341, 1.28, 18.644], [-4.61, 2.674, 20.227], [-1.538, 2.678, 20.713], [-3.068, 0.011, 21.208]]}, "structure_relaxed_in_r2scan": {"lattice_angstrom": [[0.0, 5.327, 0.0], [-4.614, -2.664, 0.0], [1.532, 2.662, 36.892]], "species": ["Ru", "Ru", "Ru", "Zr", "Si", "Si", "C", "C", "C", "Si", "Si", "Si", "C", "C", "C", "Si", "Si", "Si", "C", "C", "C", "Si", "Si", "Si", "C", "C", "C", "Si", "Si", "Si", "C", "C", "C", "Si", "Si", "Si", "C", "C", "C", "Si", "Si", "Si", "C", "C", "C", "Si", "Si", "Si", "C", "C", "C", "Si", "Si", "Si", "C", "C", "C", "Si", "Si", "Si", "Ru", "Zr", "Zr", "Ru", "Ru", "Ru", "Zr", "Ru", "Zr", "Ru", "Ru", "Ru", "Zr", "Ru", "Zr"], "cartesian_positions_angstrom": [[-2.454, 3.899, -14.018], [-2.166, 1.254, -14.018], [-4.627, 0.163, -14.026], [-4.619, 2.665, -12.688], [-3.083, -0.004, -12.257], [-1.536, 2.662, -12.226], [-3.077, 0.002, -10.382], [-4.615, 2.662, -10.399], [-1.536, 2.664, -10.366], [-3.095, 1.787, -9.769], [-4.612, -0.912, -9.767], [-1.521, 4.451, -9.768], [-3.075, 1.773, -7.876], [-1.54, 4.44, -7.875], [-4.612, -0.885, -7.875], [-3.076, 3.55, -7.246], [-4.614, 0.889, -7.244], [-1.537, 0.888, -7.244], [-1.537, 0.888, -5.349], [-3.075, -1.776, -5.35], [-4.614, 0.888, -5.348], [-4.613, -0.888, -4.725], [-1.538, 4.44, -4.725], [-3.075, 1.776, -4.725], [-4.614, -0.888, -2.836], [-1.538, 4.44, -2.836], [-3.076, 1.776, -2.836], [-3.076, 0.0, -2.205], [0.0, 0.0, -2.205], [-1.538, 2.664, -2.205], [-3.076, 0.0, -0.312], [0.0, 0.0, -0.312], [-1.538, 2.664, -0.312], [-4.614, -0.888, 0.312], [-1.538, 4.44, 0.312], [-3.076, 1.776, 0.312], [-4.614, -0.888, 2.199], [-1.538, 4.44, 2.199], [-3.076, 1.776, 2.199], [-1.538, 0.888, 2.83], [-3.076, -1.776, 2.83], [-4.614, 0.888, 2.83], [-1.539, 0.892, 4.726], [-3.072, -1.776, 4.727], [-4.616, 0.885, 4.727], [-4.609, -0.895, 5.347], [-1.533, 4.448, 5.345], [-3.084, 1.776, 5.346], [-1.53, 4.446, 7.237], [-3.091, 1.779, 7.239], [-4.606, -0.899, 7.239], [-1.538, 2.661, 7.809], [-3.073, 0.001, 7.856], [-4.617, 2.664, 7.918], [-3.076, 0.001, 9.746], [-1.537, 2.663, 9.655], [-4.615, 2.663, 9.873], [-1.608, -0.96, 10.424], [-4.641, -0.794, 10.426], [-2.979, 1.754, 10.424], [-1.54, 2.662, 12.406], [-4.616, 2.663, 12.42], [-3.081, -0.002, 13.056], [-0.674, 3.933, 14.625], [-3.065, 2.782, 14.618], [-0.869, 1.291, 14.619], [-3.07, 0.009, 16.144], [-1.537, 2.668, 16.745], [0.003, 5.337, 17.221], [-2.357, -1.269, 18.747], [-4.549, 0.023, 18.746], [-2.332, 1.268, 18.746], [-4.613, 2.68, 20.332], [-1.534, 2.68, 20.796], [-3.084, 0.005, 21.31]]}}], "notes_on_the_results": {"notes": ["the search could add or remove atoms at the chemical potentials given, as if from a reservoir, and the interface energy includes what that gained; had the two crystals been their only source, with pure elements left over, the same cells would give 1.01 J/m², or less if those elements reacted in turn"]}, "run_times": ["structure search with the learned potential PET-MAD (75 atoms): 379 s on 16 vCPUs (Intel Xeon).", "r²SCAN relaxation in our DFT code (75 atoms): 146 s on 16 vCPUs (AMD EPYC).", "r²SCAN single point in our DFT code (75 atoms): 146 s on 16 vCPUs (AMD EPYC)."]}